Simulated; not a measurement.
{"formula": "EuFe2Cl8", "space_group": "P2/c", "property": "effective masses", "method": {"name": "r²SCAN+U+rVV10 without spin–orbit coupling or phonons, as the bare bands' conductivity masses, averaged over each edge's carriers at 300 K", "program": "The DFT code and BoltzTraP2 26.3.1"}, "notes": ["The layers lie in the bc plane.", "A carrier's mass is the harmonic mean over directions.", "The distance to the next band is the least at one k-point, among the states within 0.1 eV of the edge.", "Spin–orbit coupling on its heavy atoms can change the masses markedly.", "The moments are held in their order, which a real crystal may have lost at 300 K. Another order, even of nearly the same energy, can halve or double a heavy mass.", "Values are capped at 50 mₑ. A heavier mass is only rough, and the interpolation's noise can make it far too light.", "These masses can depend strongly on the U, and with the same U two codes differed by a quarter in one of our tests. Real carriers in such a crystal may hop as small polarons, which are left out.", "The remaining notes are on the crystal's structure and ground state.", "r²SCAN can make the volume of a compound of divalent Eu 5% too small.", "Going by its formulas, the lowest mixture of competing phases holds more trivalent Eu than the crystal does. r²SCAN binds that ion too weakly, and so puts the crystal too low against that mixture, by up to about 30 meV per atom.", "r²SCAN puts europium's filled 4f states too high, so the real gap may be much wider than r²SCAN's.", "r²SCAN+U+rVV10 can choose the wrong magnetic order, or give one to a crystal that really has none."], "caution": "Some of these results are doubtful; see the notes after them.", "structure": {"cell": {"a": 6.57, "b": 6.928, "c": 12.932, "beta": 92.63}, "sites": [["Eu", "2e", 0, 0.1702, 0.25], ["Fe", "4g", 0.1722, 0.2522, 0.9113], ["Cl", "4g", 0.1446, 0.1577, 0.6285], ["Cl", "4g", 0.2674, 0.4911, 0.3235], ["Cl", "4g", 0.2134, 0.3328, 0.0775], ["Cl", "4g", 0.3458, -0.0125, 0.871]], "relaxed_in": "r²SCAN+U+rVV10 (U = 2.5 eV on Fe)", "starting_structure": "a guess, made by putting other elements into another crystal's structure, and relaxing or resizing it with learned potentials"}, "values": {"electron_mass_mₑ": 11, "electron_masses_by_direction_mₑ": {"along c": 5.7, "along b": 10, "normal to the bc plane": "over 50"}, "electron_mass_within_layers_mₑ": 7.2, "electron_density_of_states_mass_mₑ": 8.6, "effective_density_of_conduction_states_at_300_K_per_cm3": 6.3e+20, "distance_to_the_next_conduction_band_of_its_spin_eV": 0.0, "hole_mass_mₑ": "over 50", "hole_masses_by_direction_mₑ": {"along c": 39, "along b": "over 50", "normal to the bc plane": "over 50"}, "hole_mass_within_layers_mₑ": "over 50", "hole_density_of_states_mass_mₑ": 19, "effective_density_of_valence_states_at_300_K_per_cm3": 2e+21, "distance_to_the_next_valence_band_of_its_spin_eV": 0.0}, "ground_state": {"method": "r²SCAN+U+rVV10", "program": "dft", "energy_above_hull_meV_per_atom": 64, "magnetic_order": "antiferromagnetic"}, "notes_on_the_results": {"notes": ["Electrons: 5.66 mₑ along c, 10.0 along b and over 4000 normal to the bc plane, with a harmonic mean of 10.8. Within the layers the mass runs from 5.66 mₑ along c to 10.0 along b, with a harmonic mean of 7.23. Their density-of-states mass, with all bands and valleys, is 8.61 mₑ. At the edge's own wavevector, the next band of its spin lies 0.04 eV higher. Among the states within 0.1 eV of the edge, that vertical distance falls to zero.", "Holes: 39.0 mₑ along c, 200 along b and over 25000 normal to the bc plane, with a harmonic mean of 97. Within the layers the mass runs from 39.0 mₑ along c to 200 along b, with a harmonic mean of 65, or 43.8 with the heavier counted as 50. Their density-of-states mass, with all bands and valleys, is 18.8 mₑ. At the edge's own wavevector, the next band of its spin lies 0.04 eV lower. Among the states within 0.1 eV of the edge, that vertical distance falls to zero.", "The gap of these bands, 0.25 eV, is well under HSE06's, 1.18, so their edges may be other states than the real ones, or have other shapes.", "The real crystal may be a metal, without these band edges.", "The magnetic cell is twice as large as the crystal's primitive cell. That folds the bands, so the next band can be the same one, brought from another wavevector.", "The interpolation failed our checks on a uniform k-mesh of 54 points, so these masses are from one of 144, with any finer points near the band edges.", "r²SCAN+U+rVV10 puts europium's filled 4f states too high, so the holes here may be theirs where a real crystal's aren't.", "The remaining notes are on the crystal's structure and ground state.", "The crystal's relaxation moved far from the starting structure."], "on_the_method": {"known_error": "We have no test on magnets or on bands as narrow as its electrons' and holes', whose masses depend strongly on the functional and the U, and whose real carriers often hop as small polarons."}}, "run_times": {"this_property": ["r²SCAN+U+rVV10 single point with band energies, 18 runs (44 atoms, 32 k-points, spin-polarised): from 3.0 min (bands at 2 k-points) to 17 min (bands at 181 k-points) on 16 vCPUs, summing to 2.7 h.", "BoltzTraP2, band interpolation and Boltzmann transport, 2 runs (44 atoms, 52 bands): 7 s (186 irreducible k-points) and 13 s (688 irreducible k-points) on 4 vCPUs (AMD EPYC).", "Together these used 42 vCPU-hours."]}}